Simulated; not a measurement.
{"formula": "Bi8Se3", "space_group": "R-3m", "property": "orbital make-up of the electronic states", "method": {"name": "r²SCAN+rVV10, with Löwdin's projections of the states", "program": "our DFT code", "known_error": "In our tests on 61 crystals, our DFT code and VASP agreed within 0.05 eV on a centre and 1 point on a share nine times in ten, but another choice of orbitals often changes a share by 10 to 60% of itself, and typically moves a centre by 0.1 eV, or by 0.3 for an early metal's d and 0.7 for a metal's p."}, "notes": ["Our DFT code projects the states on free atoms' orbitals, made orthogonal by Löwdin's method, and our own script averages over energy, so counts and shares are approximate.", "A shell's centre is the mean energy of the middle 80% of its filled states, over all its element's atoms, and its marks are the means around their 10% and 90% points. Its count includes its share of the bonds, so a formally empty shell has one too.", "Energies are from the Fermi level, and states are counted down to −17 eV. A shell may have gaps between its marks, so its centre is a mean and needn't be a level. Weight in a distant band can pull a mark far out, and the centre too.", "Densities of states are of both spins, and are converged to about 5%, except beside narrow peaks and in dips. Those at the Fermi level are averaged over about 0.1 eV, so beside a steep edge they take in its tail.", "The rest of the states lies in shells that aren't named, such as most elements' outer s, or in no orbital, as between the atoms.", "These states are calculated without spin–orbit coupling, which would split Bi 6p and Se 4p."], "caution": "The crystal's structure or ground state is in some doubt; see the notes after the results.", "values": {"filled_shells": {"Bi 6s": {"electrons_per_atom": 1.9, "centre_eV": -10.88, "lower_mark_eV": -13.0, "upper_mark_eV": -6.2}, "Bi 6p": {"electrons_per_atom": 2.9, "centre_eV": -2.88, "lower_mark_eV": null, "upper_mark_eV": -0.9}, "Se 4p": {"electrons_per_atom": 4.5, "centre_eV": -3.44, "lower_mark_eV": -6.0, "upper_mark_eV": -1.7}}, "states_at_the_fermi_level_per_eV_per_atom": 0.061, "mean_states_per_eV_per_atom_in_ranges_from_the_fermi_level": {"−1.5 to 0 eV": 0.41, "−0.3 to 0 eV": 0.13, "0 to 0.3 eV": 0.15, "0 to 1.5 eV": 0.44}, "shares_at_the_fermi_level_percent": {"Bi 6p": 78, "Se 4p": 9, "Bi 6s": 7, "the rest": 6}, "states_at_the_fermi_level_per_eV_per_atom_of_its_element": {"Bi 6s": 0.006, "Bi 6p": 0.065, "Se 4p": 0.02}}, "structure": {"cell": {"a": 4.368, "c": 64.606}, "sites": [["Bi", "6c", 0, 0, 0.0873], ["Bi", "6c", 0, 0, 0.1797], ["Bi", "6c", 0, 0, 0.3609], ["Bi", "6c", 0, 0, 0.4467], ["Se", "3a", 0, 0, 0], ["Se", "6c", 0, 0, 0.2833]], "relaxed_in": "r²SCAN+rVV10", "starting_structure": "a calculated one, made by putting other elements into a structure from the Materials Project or the Crystallography Open Database and relaxing it with the learned potential PET-OMat"}, "ground_state": {"method": "r²SCAN+rVV10", "program": "our DFT code", "energy_above_hull_meV_per_atom": 7, "magnetic_order": "none"}, "notes_on_the_results": {"notes": ["Part of Bi 6p lies far down, among the s bands, which pull its lower mark down to −8.0 eV, so that isn't given as a value.", "Within 1.5 eV of the Fermi level the density of states, per eV and atom and averaged over about 0.1 eV, is highest (0.73) at −1.30 eV. Within 1.5 eV of the Fermi level it is lowest (0.056) at +0.05 eV.", "The remaining notes are on the crystal's structure and ground state.", "The ground state's bands, in r²SCAN+rVV10, touch or overlap only slightly, and that functional can close a real gap.", "Spin–orbit coupling takes the ground state's density of states at the Fermi level from 0.06 to 0.13 per eV per atom."]}, "run_times": {"this_property": ["Our DFT code, r²SCAN+rVV10 single point with density of states (11 atoms, 8×8×8 k-mesh, 17×17×17 k-mesh for the density of states): 87 s on 16 vCPUs (AMD EPYC)."]}}